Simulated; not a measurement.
{"formula": "Tl3YbS3", "space_group": "P2_1/m", "property": "band gap", "method": {"name": "HSE06, without phonons or spin–orbit coupling", "program": "dft", "known_error": "We have no test on such magnets, and in our tests on 44 magnetic insulators of 3d metals HSE06 missed the measured gap by 0.7 eV on average."}, "notes": ["Whether the gap is direct is judged in the zone of the magnetic cell, which is twice as large as the crystal's primitive cell and folds its bands.", "Spin–orbit coupling, which is left out, may narrow this gap.", "In our tests on 202 insulators with thallium, it took 0.15 eV off the gap in the median, and up to 1.0.", "The remaining notes are on the crystal's structure and ground state.", "r²SCAN binds trivalent Yb too weakly, by about 0.6 eV for each Yb atom beyond its usual error, and divalent YbCl₂ by 0.4, in our tests against measurement. It also puts Yb's filled 4f levels too high, which narrows the gap of a compound of divalent Yb or closes it.", "r²SCAN+rVV10 can choose the wrong magnetic order, or give one to a crystal that really has none."], "caution": "The crystal's structure or ground state is in some doubt; see the notes after the results.", "values": {"band_gap_eV": 1.49, "gap_type": "indirect", "least_direct_gap_eV": 1.57, "band_gap_with_spin_orbit_eV": null, "sizes_of_the_largest_moments_within_atomic_spheres_μB": {"Yb": 0.97}}, "structure": {"cell": {"a": 8.409, "b": 3.998, "c": 11.589, "beta": 95.8}, "sites": [["Tl", "2e", 0.1097, 0.25, 0.3554], ["Tl", "2e", 0.1661, 0.25, 0.8591], ["Tl", "2e", 0.6618, 0.25, 0.8809], ["Yb", "2e", 0.6123, 0.25, 0.3831], ["S", "2e", 0.171, 0.25, 0.6063], ["S", "2e", 0.5867, 0.25, 0.1493], ["S", "2e", 0.6052, 0.25, 0.6161]], "relaxed_in": "r²SCAN+rVV10", "starting_structure": "a guess, made by putting other elements into another crystal's structure, and relaxing or resizing it with learned potentials"}, "ground_state": {"method": "r²SCAN+rVV10", "program": "dft", "energy_above_hull_meV_per_atom": 1, "band_gap_eV": 0.07, "band_gap_with_spin_orbit_eV": 0.05, "magnetic_order": "antiferromagnetic"}, "notes_on_the_results": {"notes": ["HSE06 with spin–orbit coupling isn't set up here for magnets. The change that the coupling makes in r²SCAN+rVV10 would leave a gap of 1.47 eV, but what it does to this partly filled shell there needn't hold in HSE06.", "The remaining notes are on the crystal's structure and ground state.", "The ground state's band edges weren't searched for again with spin–orbit coupling, so its gap with that may be too wide."]}, "run_times": {"this_property": ["HSE06 single point with band energies, 2 runs (28 atoms, 12 k-points, spin-polarised): 47 min (bands at 7 k-points) and 1.7 h (bands at 10 k-points) on 32 vCPUs."]}}